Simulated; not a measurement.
{"title": "OH• breaking the Si–Si back bond of (*Si)₂Si(OH)₂, on Si(111), with one H on each top Si atom (after 1 H₂O)", "sort": "a radical's attack on a back bond", "process": "chemical etching, by neutral molecules or atoms in a vacuum, with no ions, light or solvent", "equation": "(*Si)₂Si(OH)₂ + OH(g) → (*Si)Si(OH)₃ + *Si•", "notation": "A star marks an atom that is bound to the rest of the solid, a dot a dangling bond, and (g) one molecule or atom in the gas.", "surface": "Si(111), with one H on each top Si atom. On the reacting Si atom, OH took the place of H. The surface had already been through (*Si)₃Si(OH) + H₂O(g) → (*Si)₂Si(OH)₂ + *SiH. Each earlier step gave the lowest such product that a search found, whatever its barrier.", "molecules": ["OH, hydroxyl radical"], "series": [{"series": "A radical breaks one of a surface atom's bonds (the etchant: OH; the atom's end groups: (OH)₂; the atom's bonds to the solid: 2; the atom that the radical attacks: the reacting one; the earlier steps: 1 × H₂O; the kind of bond: one to the solid)", "what_changes": "the surface and its site, and where an atom has unlike bonds the one that breaks", "here": "Si(111), with one H on each top Si atom; site 1; (*Si)₂Si(OH)₂; bond to *Si (a back bond)"}, {"series": "A radical breaks one of a surface atom's bonds (the etchant: OH; the surface: Si(111), with one H on each top Si atom; the site: 1; the atom's end groups at first: (OH); the atom that the radical attacks: the reacting one; the kind of bond: one to the solid; the earlier steps' gas: H₂O)", "what_changes": "the number of earlier steps on that atom", "here": "1, (*Si)₂Si(OH)₂, bond to *Si (a back bond)"}], "method": {"slab": "The slab was cut from the bulk crystal, with 3 bilayers and an H-capped back. The lowest bilayer and its H are held. For this record DFT relaxed all but the 27 held atoms of the slab's 76 (Si₅₄H₂₀O₂), in a periodic cell of 11.53 by 11.53 Å at 120° (1.15 nm²) that is 27.5 Å high.", "dft": "Plane-wave PAW DFT, with a cutoff of 540 eV (around which the plane waves fade out), a 2×2 mesh of k-points shifted from Γ by 0.5 and 0.5 of a step, Gaussian smearing of 0.01 eV and a dipole correction. Each gas is one molecule in a box, at the same cutoff. Structures were converged on r²SCAN+rVV10's own forces, to 0.03 eV/Å unless a doubt says otherwise, by our optimiser, in which a learned potential only chooses the next point. Each energy is then a single point with a search for lower electronic states, magnetic ones included. The values in HSE06-D3(BJ), rev-vdW-DF2 and RPBE are such single points on r²SCAN+rVV10's structures, and not those methods' own minima or saddles. RPBE has no dispersion term, so can put a state that dispersion binds, as it does a large adsorbed molecule, far too high.", "search": "Paths were searched with the potential PET-MAD (PET-MAD-S 1.6, learned from r²SCAN without spin), with D3(BJ) added. From 2 choices of reacting atoms it relaxed 80 poses with the bonds half made, tried to climb from 16 of them to saddles, and drove the bonds from 26 other starts, and found 0 paths. The lowest paths, if any, were then tried in DFT. A lower path, or another reaction altogether, may exist. Any barrier between the gas and the path's start wasn't searched for in DFT. Beside those counts, a second search from 37 new starts, with another learned potential, offered DFT no further path. Paths that begin after some other reaction were refused. That was so for 4 of the first search's tries, so another reaction may come first. The lowest product was also sought by a second search, from new starts. Products with no other broken bond were also sought from every side of the bond. The searches for paths gave DFT none of this step. In a further try DFT led the etchant to the bond along 5 open lines, which PET-MAD had helped to choose. On a line, one of the etchant's atoms was held near points 0.2 Å apart while the rest relaxed roughly, and was then let go. Saddles were sought freely from the humps of any line that ended as asked. Of 5 starts, 1 gave the step's new bonds with no other change, and 4 took the etchant to another atom or bond. The path that is given came from that try.", "clusters": "A value “on a cluster” is the slab's in HSE06-D3(BJ), plus the named method's less HSE06-D3(BJ)'s on H15O3Si6, which is cut from each structure around the reacting atoms, with H on its 10 cut bonds. A gas is its own cluster. Those runs are the DFT code's, all-electron and scalar-relativistic, with the functionals in x2c-TZVPPall with added diffuse functions, and with no counterpoise correction. CCSD(T) is on restricted Hartree–Fock orbitals, with a frozen core and frozen natural orbitals, in x2c-TZVPPall, and MP2 adds the step to x2c-QZVPPall with diffuse functions, without extrapolating. Whatever the cluster leaves out, such as most of a molecule's binding by dispersion, stays the hybrid's. As a test of the cut, the change from r²SCAN+rVV10 to HSE06-D3(BJ) in the reaction energy differs by 0.02 eV between cluster and slab, or 1% of that value. The lowest product has a cluster of its own, around its reacting atoms and any other changed bonds, which is cut from the surface before the step too. No test of that cut is given.", "zero_point_terms": "They are harmonic, from the vibrations of 14 atoms at and around the reacting bonds, with all the others held.", "warnings": "The optimiser's points go through the program's interface for dynamics, which can warn of a trajectory's energy whenever the search jumps to an unrelated structure. A real change of electronic state at a given structure shows against its single point, and is then listed as a doubt."}, "known_errors": ["For five abstractions of H from silanes and germane by H or Br atoms in the gas, whose measured activation energies are 0.03 to 0.22 eV, r²SCAN+rVV10 and HSE06-D3(BJ) gave no barrier, and CCSD(T) on r²SCAN+rVV10's paths was 67% too low, so all missed our mark. The highest step of one atom's removal didn't predict the measured activation energies of eight whole etches of Si and SiO₂, and missed our mark. Three of those, all by halogens or their atoms, had a stage for which no path to a stable product was found, and the other five were off by 0.8 eV on average (about 80%).", "In a random 44 steps with a whole barrier, a harder search from another seed moved that by a mean 0.04 eV (3%), and lowered no highest saddle by over 0.05 eV, but in two it found only a barrier 0.3 or 0.5 eV (5 or 48%) higher. Of eight with a partial or stray path, it lowered one by 1.05 eV (75% of those barriers' mean). Of 11 with no barrier, it gave a saddle in one. ", "Energies are electronic ones, extrapolated to no smearing, with no zero-point, thermal or entropy terms and no spin–orbit coupling. They hold for this slab and coverage, and the slab's size wasn't varied for this case.", "A surface that earlier steps prepared may not be in its lowest form. "], "doubts": ["Semilocal DFT spreads an unpaired electron too widely, which usually lowers a radical's barriers, and can remove them.", "Some of these results are doubtful; see the notes after them."], "reacting_bonds": {"mechanism_searched": "The radical binds to the reacting Si atom, and the bond parts. An attack on the bond's other atom is another step.", "site_and_mechanism": "directly", "bonds_to_form": ["Si46–O77"], "bonds_to_break": ["Si46–Si45"]}, "outcome": "No barrier was found along this path. DFT followed it to the reacted state. It starts 0.19 eV below the reactants apart, with the gas's nearest atom 2.5 Å from one of the surface's. The etchant was led in along one line, and was let go 2.1 Å from the atom at which it was aimed. From any point to a later one the energy rose by no more than 0.01 eV. A free etchant may well be drawn to another atom first.", "values": [{"quantity": "barrier from the path's start to its end", "definition": "No saddle was found, in r²SCAN+rVV10. The other methods didn't test that.", "eV": {"r²SCAN+rVV10": 0.0}}, {"quantity": "reaction energy", "definition": "The energy of the path's end less that of the reactants apart. It's negative where the step releases energy. The product is the minimum in which this path ends, and may not be the lowest.", "eV": {"r²SCAN+rVV10": -2.88, "CCSD(T) on a cluster": -2.83, "HSE06-D3(BJ)": -2.76, "rev-vdW-DF2": -2.92, "RPBE": -2.49, "ωB97M-V on a cluster": -2.87}, "agreement": "The slab's 3 methods with dispersion agree on the sign, and span 0.16 eV, or 6% of r²SCAN+rVV10's value. RPBE, without dispersion, has the same sign as r²SCAN+rVV10.", "zero_point_term_to_add_eV": {"r²SCAN+rVV10": 0.12}}, {"quantity": "reaction energy to the lowest product found", "definition": "The same equation's energy, to the lowest product of a separate search over sites and conformers, which a learned potential proposed and DFT relaxed. No path to that product was calculated. This case's series take this value. Its route or site: directly. In it Si45 is bonded to Si30, Si48 and Si54; Si46 is bonded to O74, O72, O77 and Si43; O77 is bonded to H78 and Si46.", "eV": {"r²SCAN+rVV10": -2.94, "CCSD(T) on a cluster": -2.92, "HSE06-D3(BJ)": -2.83, "rev-vdW-DF2": -2.99, "RPBE": -2.54, "ωB97M-V on a cluster": -2.97}, "agreement": "The slab's 3 methods with dispersion agree on the sign, and span 0.16 eV, or 5% of r²SCAN+rVV10's value. RPBE, without dispersion, has the same sign as r²SCAN+rVV10."}], "notes": ["rev-vdW-DF2's values are less sure, since the program warned of the path's end (changed spin)."], "states": {"about": "All of these are r²SCAN+rVV10's, unless a key names another method. An atom's number is its place in the cell, and a bonded neighbour is any atom within about 1.3 times the sum of the covalent radii, which at a saddle can be a mere contact. Energies count from the surface before the step, with any arriving gas far away. Stiff vibrations are the harmonic ones above 1300 cm⁻¹, of the atoms around the reacting bonds alone. Bader's charges are left out where their basins were doubtful, and on a slab with covalent bonds between like atoms, where their signs can mislead. Löwdin's are on another scale, and are too positive by the electrons that their orbitals miss, as their mean shows. Atoms' moments are Hirshfeld's. A slab's gap and edges are those of the whole thin slab at its k-points, surface states and underside included, so they aren't the material's own. Those points omit Γ, so they can overstate even the slab's gap, and serve only to compare states. Where a molecule has no bound empty level, its LUMO is a state of its box. The dipole is the whole cell's, and is positive where its positive end is on top.", "in_order": [{"state": "the surface before the step", "is": "a minimum", "lengths_Å": {"Si46–Si45": 2.38}, "stiff_vibrations_per_cm": [2122, 2145, 3819, 3838], "bonded_neighbours_Å": {"Si45": "Si54 2.35, Si48 2.35, Si46 2.38, Si30 2.39", "Si46": "O74 1.66, O72 1.66, Si43 2.38, Si45 2.38"}, "loewdin_charges_e": {"Si45": -0.06, "Si46": 1.09, "mean of all atoms": 0.04}, "gap_eV": {"r²SCAN+rVV10": 1.48, "HSE06-D3(BJ)": 1.9}, "band_edges_from_the_vacuum_eV": {"r²SCAN+rVV10": {"highest_filled": -4.96, "lowest_empty": -3.48}, "HSE06-D3(BJ)": {"highest_filled": -5.21, "lowest_empty": -3.31}}, "dipole_e_Å": 0.07}, {"state": "the arriving gas", "is": "a molecule of HO", "stiff_vibrations_per_cm": [3717], "bonded_neighbours_Å": {"O77": "H78 0.97"}, "loewdin_charges_e": {"O77": -0.36, "mean of all atoms": 0.04}, "moments_muB": {"molecule": 1.0, "O77": 0.96}, "homo_lumo_gap_eV": {"r²SCAN+rVV10": 2.34, "HSE06-D3(BJ)": 4.1}}, {"state": "the path's start", "is": "no minimum, but the outer end of the line along which the etchant was led", "energy_eV": -0.19, "lengths_Å": {"Si46–O77": 3.87, "Si46–Si45": 2.39}}, {"state": "the path's end", "is": "a minimum", "energy_eV": -2.88, "lengths_Å": {"Si46–O77": 1.64, "Si46–Si45": 3.9}, "stiff_vibrations_per_cm": [2132, 2171, 3757, 3839, 3845], "bonded_neighbours_Å": {"Si45": "Si30 2.31, Si48 2.32, Si54 2.32", "Si46": "O72 1.63, O77 1.64, O74 1.64, Si43 2.39", "O77": "H78 0.96, Si46 1.64"}, "loewdin_charges_e": {"Si45": -0.03, "Si46": 1.5, "O77": -0.76, "mean of all atoms": 0.04}, "moments_muB": {"cell": 1.0, "Si45": 0.49}, "gap_eV": {"r²SCAN+rVV10": 0.78, "HSE06-D3(BJ)": 1.1}, "dipole_e_Å": 0.03}]}, "structures": {"about": "Positions in Å of the reacting groups and the atoms that hold them, with the vacuum along +z. The minima and saddles are r²SCAN+rVV10's. The slab is periodic in its plane, so two bonded atoms may be printed a cell apart.", "the path's start": "Si30 3.84 2.26 11.50; Si43 1.86 5.49 13.86; Si45 3.80 2.20 13.89; Si46 3.29 4.14 15.19; Si48 5.73 1.06 14.57; Si54 1.86 1.01 14.50; O72 2.40 3.58 16.47; O74 4.43 4.96 16.06; O77 2.29 5.93 18.47; H78 2.17 5.66 19.39", "the path's end": "Si30 3.85 2.22 11.36; Si43 1.85 5.55 14.02; Si45 3.78 2.13 13.66; Si46 2.91 5.05 16.10; Si48 5.72 1.16 14.50; Si54 1.87 1.12 14.50; O72 3.35 3.52 16.49; O74 4.13 6.11 16.37; O77 1.79 5.46 17.22; H78 1.03 4.88 17.32"}, "notes_on_the_results": {"doubts": ["The program warned of the electronic state or energy of the lowest product (changed spin).", "A lower electronic state turned up at the path's end, and was relaxed there. The path itself was followed in a higher one."]}, "run_times": ["relaxations with the learned potential PET-MAD and D3(BJ), 2 runs (73 to 76 atoms): 78 to 123 s each on 8 vCPUs (AMD EPYC, Intel Xeon).", "r²SCAN+rVV10 relaxation, with the learned potential PET-MAD choosing the steps, 16 runs (73 to 78 atoms): 27 to 1,359 s each on 16 vCPUs (AMD EPYC, AMD EPYC 9755, Intel Xeon).", "r²SCAN+rVV10 single point, with a search for lower electronic states, 23 runs (73 to 78 atoms): 36 to 341 s each on 16 vCPUs (AMD EPYC, Intel Xeon, Intel Xeon 6975P-C).", "search for the lowest product with the learned potential PET-MAD and D3(BJ), 2 runs (76 to 78 atoms): 187 to 442 s each on 16 vCPUs (AMD EPYC, Intel Xeon).", "r²SCAN+rVV10 relaxation of a molecule in the DFT code, with the learned potential PET-MAD choosing the steps, 2 runs (2 to 3 atoms): 9 to 37 s each on 8 vCPUs (AMD EPYC).", "r²SCAN+rVV10 single point of a molecule in the DFT code, with a search for lower electronic states, 2 runs (2 to 3 atoms): 13 to 32 s each on 8 vCPUs (AMD EPYC, Intel Xeon).", "search for the step's paths with the learned potential PET-MAD and D3(BJ), 2 runs (78 atoms): 2,852 to 3,397 s each on 16 vCPUs (AMD EPYC).", "starts for a second search with the learned potential PET-MAD and D3(BJ), 2 runs (78 atoms): 148 to 301 s each on 8 vCPUs (AMD EPYC).", "searches for saddles and their ends with a learned potential, and not DFT, 2 runs (78 atoms): 234 to 388 s each on one shared H100.", "rev-vdW-DF2 single point of a molecule in the DFT code, with a search for lower electronic states (2 atoms): 16 s on 8 vCPUs (AMD EPYC).", "RPBE single point of a molecule in the DFT code, with a search for lower electronic states (2 atoms): 13 s on 8 vCPUs (Intel Xeon).", "HSE06-D3(BJ) single point of a molecule in the DFT code, with a search for lower electronic states (2 atoms): 14 s on 8 vCPUs (Intel Xeon).", "rev-vdW-DF2 single point, with a search for lower electronic states, 5 runs (76 to 78 atoms): 36 to 92 s each on 16 vCPUs (AMD EPYC).", "RPBE single point, with a search for lower electronic states, 5 runs (76 to 78 atoms): 29 to 161 s each on 16 vCPUs (AMD EPYC, Intel Xeon).", "HSE06-D3(BJ) single point, with a search for lower electronic states (76 atoms): 14 s on one H200.", "HSE06-D3(BJ) single point, with a search for lower electronic states, 3 runs (78 atoms): 15 to 17 s each on one H100.", "r²SCAN+rVV10 force constants by finite differences in the DFT code, 10 runs (76 to 78 atoms): 262 to 3,009 s each on 16 vCPUs (AMD EPYC, Intel Xeon).", "r²SCAN+rVV10 force constants by finite differences in the DFT code (2 atoms): 70 s on 8 vCPUs (AMD EPYC).", "single points on a second search's paths with the learned potential PET-MAD and D3(BJ) (78 atoms): 47 s on 4 vCPUs (AMD EPYC).", "r²SCAN+rVV10 search for saddles and their ends in the DFT code, with the learned potential PET-MAD choosing the steps, 2 runs (78 atoms): 13,083 to 23,066 s each on 16 vCPUs (Intel Xeon).", "rev-vdW-DF2 single points on 5 structures in the DFT code, with a search for lower electronic states (78 atoms): 406 s on 16 vCPUs (AMD EPYC).", "RPBE single points on 5 structures in the DFT code, with a search for lower electronic states (78 atoms): 284 s on 16 vCPUs (AMD EPYC).", "HSE06-D3(BJ) single points on 5 structures in the DFT code, with a search for lower electronic states (78 atoms): 109 s on one H100.", "single points of a molecule or a capped cluster in HSE06-D3(BJ), ωB97M-V, r²SCAN+rVV10, in a triple-zeta basis, in the DFT code, 7 runs (2 to 25 atoms): 5 to 149 s each on 8 vCPUs (AMD EPYC, AMD EPYC 9755, Intel Xeon).", "CCSD(T) of a molecule or a capped cluster in a triple-zeta basis, with MP2 in a quadruple-zeta one, in the DFT code, 6 runs (22 to 25 atoms): 140 to 1,579 s each on 16 vCPUs (AMD EPYC, Intel Xeon).", "CCSD(T) of a molecule or a capped cluster in a triple-zeta basis, with MP2 in a quadruple-zeta one, in the DFT code (2 atoms): 11 s on 8 vCPUs (Intel Xeon).", "search for open lines to the bond with the learned potential PET-MAD and D3(BJ) (78 atoms): 469 s on 16 vCPUs (Intel Xeon).", "r²SCAN+rVV10 search for a direct attack in the DFT code, with the learned potential PET-MAD choosing the steps, 5 runs (78 atoms): 1,301 to 2,523 s each on 16 vCPUs (AMD EPYC, Intel Xeon).", "first guesses at the step's saddles with the learned potential PET-MAD and D3(BJ) (78 atoms): 205 s on 16 vCPUs (AMD EPYC).", "relaxations with a learned potential, and not DFT (78 atoms): 23 s on one shared H100.", "checks of the proposed structures with the learned potential PET-MAD and D3(BJ) (78 atoms): 19 s on 8 vCPUs (AMD EPYC).", "search for an intact product with the learned potential PET-MAD and D3(BJ) (78 atoms): 382 s on 16 vCPUs (AMD EPYC).", "HSE06-D3(BJ) single point, with a search for lower electronic states (76 atoms): 305 s on 16 vCPUs (AMD EPYC)."]}